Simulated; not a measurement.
{"formula": "GaSb", "space_group": "F-43m", "property": "a dopant's or impurity's charge states, levels and formation energy", "of": {"defect": "Mg on Ga's site"}, "series": ["Guests on Ga's site in GaSb (F-43m)", "Mg on Ga's site in different crystals"], "results": {"r²SCAN+rVV10": {"method": {"name": "r²SCAN+rVV10 supercell at one k-point, searched from several starting structures in PBEsol, corrected for its size, and set against HSE06's band edges, with the energies of the states that are stable or nearly so from a larger supercell of 128 atoms at four k-points", "program": "VASP 6.6.1 for the supercells and the alignment of the band edges, and our DFT code for the host's permittivities, gap in HSE06 and competing phases, with our own scripts for the search, the relaxations and the size correction", "known_error": "As it's run here, 23 levels of single acceptors were 0.20 eV from measured ones on average, or 48% of their mean depth, and mostly too deep. It gave no value for 1 more, which may be the harder ones. The tests of the method as it's run here weren't blind: the calculation, and our rules for which values count, were refined after results on those cases had been seen, though nothing was fitted to them. With earlier builds and no larger supercell, a blind test missed our pass mark on 15 acceptors, whose depths were 0.20 eV from measured ones on average (75% of the mean depth), and mostly too large. Formation energies were checked only for 8 interstitial 3d metals in Si, and were 0.43 eV (16%) from measured ones on average, and mostly too low.", "formation_energies": "They are VASP's, all raised by 0.01 eV, which is our DFT code's difference from it on single points at a charge of −1, each with its own elements. That is because VASP's PAW files here are lighter."}, "values": {"host_band_gap_in_HSE06_eV": 0.88, "stable_charges": [0, -1], "transition_levels": [{"charges": "0/-1", "rests_on": "a hydrogen-like model with r²SCAN's band mass", "above_valence_band_eV": 0.02, "below_conduction_band_eV": 0.86, "kind": "shallow acceptor"}], "formation_energy_with_fermi_level_at_valence_band_top_eV": {"0": 0.84, "-1": 0.86}, "formation_energy_with_fermi_level_in_mid_gap_eV": 0.42, "growth_for_these_energies": {"favours_the_defect": "most", "chemical_potentials_from_elements_at_0_K_eV": {"Mg": -0.82, "Ga": -0.42}, "in_equilibrium_with": ["elemental Sb", "solid Mg₃Sb₂ from the Materials Project"]}}, "bader_charges": {"method": "Bader's partition of r²SCAN+rVV10's density in our DFT code, on VASP's structures and spins, in units of e. They are usually much smaller than formal charges.", "by_the_cell's_charge": {"−1": {"guest": 1.54, "atom_that_it_replaces": 0.37, "nearest_neighbours": [{"element": "Sb", "count": 4, "mean_charge": -0.73, "in_the_perfect_crystal": -0.37}]}}}, "second_code": {"method": "Our DFT code repeated the stable states in r²SCAN+rVV10 as single points on VASP's structures and spins, with its own PAW files and its own energies of the elements. It then searched each for a lower electronic state, with the spin free and the atoms held. The structures, the band edges, any change in a larger supercell and any hydrogen-like estimate are taken from the first calculation, so those aren't checked.", "formation_energy_from_the_elements_in_mid_gap": {"VASP_eV": 0.01, "dft_eV": 0.02}, "search_by_charge": {"−1": "It found no state more than 0.05 eV lower."}}}, "HSE06": {"method": {"name": "HSE06 supercell at one k-point, with the atoms relaxed from where r²SCAN+rVV10 left them after a search in PBEsol, and corrected for its size, with r²SCAN+rVV10's changes of energy in a larger supercell of 128 atoms at four k-points", "program": "Our DFT code, after the semilocal runs in VASP 6.6.1, with our own scripts for the search, the relaxations and the size correction", "known_error": "As it's run here, 22 levels of single acceptors were 0.12 eV from measured ones on average, or 29% of their mean depth. It gave no value for 2 more, which may be the harder ones. The tests of the method as it's run here weren't blind: the calculation, and our rules for which values count, were refined after results on those cases had been seen, though nothing was fitted to them."}, "values": {"host_band_gap_eV": 0.88, "stable_charges": [0, -1], "transition_levels": [{"charges": "0/-1", "rests_on": "a hydrogen-like model with r²SCAN's band mass", "above_valence_band_eV": 0.02, "below_conduction_band_eV": 0.86, "kind": "shallow acceptor"}]}}, "DD-RSH-CAM": {"method": {"name": "DD-RSH-CAM supercell at one k-point, with the atoms relaxed from where r²SCAN+rVV10 left them after a search in PBEsol, and corrected for its size, with r²SCAN+rVV10's changes of energy in a larger supercell of 128 atoms at four k-points", "program": "Our DFT code, after the semilocal runs in VASP 6.6.1, with our own scripts for the search, the relaxations and the size correction", "known_error": "As it's run here, 20 levels of single acceptors were 0.53 eV from measured ones on average, or 122% of their mean depth, and mostly too deep. We count that as a miss. It gave no value for 4 more, which may be the harder ones. The tests of the method as it's run here weren't blind: the calculation, and our rules for which values count, were refined after results on those cases had been seen, though nothing was fitted to them."}, "values": {"host_band_gap_eV": 1.01, "stable_charges": [0, -1], "transition_levels": [{"charges": "0/-1", "rests_on": "a hydrogen-like model with r²SCAN's band mass", "above_valence_band_eV": 0.02, "below_conduction_band_eV": 1.0, "kind": "shallow acceptor"}]}}}, "agreement": "The functionals r²SCAN+rVV10, HSE06 and DD-RSH-CAM agree that this defect can turn negative (an acceptor level), and that it is stable at a charge of 0 and −1. A level counts here however deep it is, and needn't dope the crystal. The one level that can be compared is (0/−1): r²SCAN+rVV10, HSE06 and DD-RSH-CAM make it shallow by the same hydrogen-like model, and differ by under 1% of the gap. These results aren't independent: the hybrids start from r²SCAN+rVV10's structures and spins, or from each other's, and try no other charge, and r²SCAN+rVV10 takes HSE06's band edges.", "formation_energy_from_the_elements_in_mid_gap": {"about": "The guest comes from its element at 0 K, and any atom that it replaces returns to its own, so no compound limits their chemical potentials. The Fermi level is in the middle of HSE06's gap, and each method has its own lowest charge there. The elements have r²SCAN's structures and magnetic orders in each method, but for weak moments and moves worth under 0.05 eV, and any change that r²SCAN found in a larger supercell is added in each. Unless it's noted otherwise, the r²SCAN and rev-vdW-DF2 values are VASP's, shifted by our DFT code's difference from it on single points in r²SCAN. The HSE06 value comes from the same code and supercells as its levels, with no dispersion forces. The rev-vdW-DF2 value comes from single points in VASP on r²SCAN's structures and spins, at each charge within 0.5 eV of the lowest in r²SCAN. HSE06's and rev-vdW-DF2's formation energies haven't been checked against measurements.", "r²SCAN+rVV10": {"program": "VASP, shifted towards our DFT code", "charge": -1, "energy_eV": 0.02}, "HSE06": {"program": "our DFT code", "charge": -1, "energy_eV": 0.11, "by_charge_with_fermi_level_at_valence_band_top_eV": {"−1": 0.55}}, "rev-vdW-DF2": {"program": "VASP, shifted towards our DFT code", "charge": -1, "energy_eV": 0.05}, "agreement": {"on_the_sign": "too near zero to tell", "spread_eV": 0.09}}, "explaining_quantities": {"about": "These are for the first supercell, and the charges that came out stable, except those whose energy is only an estimate. Each functional relaxes from the last one's structure, and stops once it's predicted to gain under 8 meV more (16 in r²SCAN, after its first step), so distances may be a few hundredths of an Å off its own minimum, or still the last one's. One k-point can split bonds that should be equal, by as much as 6% for a soft centre in a narrow gap, and so a splitting of that size doesn't show a real distortion. A guest's move off its site may be false too. Orbitals are Kohn–Sham ones at the supercell's one k-point, which misses the band edges, and count from that functional's own valence-band top with no correction for the cell's charge, so they aren't transition levels. The nearest atoms needn't all be bonded.", "host_band_edges_on_r²SCAN+rVV10's_structure_with_the_mean_potentials_aligned": {"r²SCAN+rVV10": {"valence_band_top_eV": 0.0, "conduction_band_bottom_eV": 0.5}, "HSE06": {"valence_band_top_eV": -0.2, "conduction_band_bottom_eV": 0.67}}, "host_static_permittivity_in_r²SCAN_principal_values": [16.3, 16.3, 16.3], "r²SCAN+rVV10": {"moments_and_shares": "within VASP's atomic spheres", "nearest_atoms_of_the_replaced_atom_Å": {"Sb": [2.64, 2.64, 2.64, 2.64]}, "by_charge": {"-1": {"no_atom_moved_in_this_functional": true, "nearest_atoms_Å": {"Sb": [2.7, 2.7, 2.7, 2.7]}, "guest_off_its_site_Å": 0.04, "largest_move_of_a_host_atom_Å": 0.08, "the_cell's_moment_μB": 0, "highest_filled_orbital": {"eV": -0.06, "percent_on_the_guest": 1}, "lowest_empty_orbital": {"eV": 1.23, "percent_on_the_guest": 0}}}}, "HSE06": {"moments_and_shares": "Hirshfeld's and Voronoi's, in our DFT code", "nearest_atoms_of_the_replaced_atom_Å": {"Sb": [2.64, 2.64, 2.64, 2.64]}, "by_charge": {"-1": {"no_atom_moved_in_this_functional": true, "nearest_atoms_Å": {"Sb": [2.7, 2.7, 2.7, 2.7]}, "guest_off_its_site_Å": 0.04, "largest_move_of_a_host_atom_Å": 0.08, "the_cell's_moment_μB": 0, "highest_filled_orbital": {"eV": -0.12, "percent_on_the_guest": 2}, "lowest_empty_orbital": {"eV": 1.65, "percent_on_the_guest": 0}}}}, "DD-RSH-CAM": {"moments_and_shares": "Hirshfeld's and Voronoi's, in our DFT code", "nearest_atoms_of_the_replaced_atom_Å": {"Sb": [2.64, 2.64, 2.64, 2.64]}, "by_charge": {"-1": {"no_atom_moved_in_this_functional": true, "nearest_atoms_Å": {"Sb": [2.7, 2.7, 2.7, 2.7]}, "guest_off_its_site_Å": 0.04, "largest_move_of_a_host_atom_Å": 0.08, "the_cell's_moment_μB": 0, "highest_filled_orbital": {"eV": -0.09, "percent_on_the_guest": 2}, "lowest_empty_orbital": {"eV": 1.64, "percent_on_the_guest": 0}}}}}, "structure": {"host": {"relaxed_in": "r²SCAN+rVV10", "relaxed_by": "our DFT code", "cell": {"a": 6.105}, "sites": [["Ga", "4a", 0, 0, 0], ["Sb", "4c", 0.25, 0.25, 0.25]], "starting_structure": "a calculated one from the Materials Project"}, "defect_in_r²SCAN+rVV10": {"supercell_vectors_Å": [[9.157, 0.0, -9.157], [0.0, 9.157, -9.157], [9.157, 9.157, 0.0]], "the_16_nearest_atoms_from_the_guest_by_charge_Å": {"-1": [["Sb", -1.57, -1.52, 1.58], ["Sb", 1.58, -1.52, -1.56], ["Sb", -1.54, 1.6, -1.54], ["Sb", 1.55, 1.59, 1.55], ["Ga", -3.05, -3.02, 0.04], ["Ga", 0.04, -3.02, -3.05], ["Ga", -3.04, 0.07, -3.04], ["Ga", 3.07, -3.02, -0.02], ["Ga", -0.02, -3.02, 3.07], ["Ga", 3.05, 0.08, 3.05], ["Ga", 3.07, 0.02, -3.05], ["Ga", -3.06, 0.02, 3.07], ["Ga", -0.02, 3.09, -3.04], ["Ga", 0.03, 3.08, 3.05], ["Ga", -3.05, 3.09, -0.02], ["Ga", 3.05, 3.09, 0.03]]}}}, "notes": {"on all the methods": ["Charges from +1 to −1 were calculated, in a supercell of 54 atoms whose images lie 12.9 Å apart. There, at one mean-value k-point, away from Γ, VASP relaxed twelve defect structures with PBEsol, and then, with r²SCAN+rVV10, the best at each charge that the defect held. A relaxation stops, often at its first step in the second functional, once it is predicted to gain under 4 meV more in the first or 8 meV in the second (16 after its first step), and that gain is counted. One that runs out of steps may have up to 50 meV left. The size correction (after Kumagai and Oba) uses a static permittivity of 16.3. Across a direct gap of only 0.53 eV that permittivity may be too large, and so the correction too small. Of the structures in PBEsol, 4 began from random distortions, at a charge of −1. Where PBEsol left other forms near the best there, the lowest few were relaxed in r²SCAN+rVV10 too. That stage found no clearly lower state that is counted.", "At a charge of −1, it has 4 Sb at 2.70 Å, where Ga had 4 Sb at 2.64 Å.", "Only the nearest neighbours are listed, so longer bonds may be left out.", "Every value leaves out spin–orbit coupling, which in r²SCAN+rVV10 narrows the host's gap by 0.22 eV (42%).", "The host was relaxed with its symmetry kept. On a coarser k-mesh that both codes took, VASP's gap with the supercell's PAW files differs from our DFT code's in HSE06 by +0.007 eV (+0.8%), and in DD-RSH-CAM by +0.060 eV (+5.9%). The conduction-band bottom is set by our DFT code's gap, so depths below it from VASP's cells would change by as much against VASP's own.", "DD-RSH-CAM's share of exact exchange comes from the electronic permittivity in r²SCAN, and wasn't made self-consistent. Fitted to the screening in the random-phase approximation on r²SCAN's bands, its inverse range is 1.16 Å⁻¹.", "The search can still miss a lower structure. In 91 settled defects of a random sample, twelve further random starting structures at each charge that they held lowered the least energy at some Fermi level by over 0.1 eV in 11, in r²SCAN's first supercell. The median of those falls was 0.4 eV (17% of the gap), and the largest 1.9 eV. Counting unstable charges too, 27 of 424 states fell by over 0.1 eV. This record's values include no such further random structures.", "To scale any error here, 0.1 eV is 11% of this crystal's gap in HSE06. The tests and other runs of ours that the methods' notes cite mostly used earlier builds of the programs."], "on r²SCAN+rVV10": ["Aligned by the mean electrostatic potential, HSE06's valence-band top lies 0.20 eV below r²SCAN+rVV10's, and its conduction-band bottom 0.18 eV above r²SCAN+rVV10's, whose gap is 0.50 eV with the supercell's settings. Unless it is said below, a deep level stays put while those edges move, so its depth changes by that edge's shift.", "With r²SCAN+rVV10, VASP also relaxed the states that are stable or nearly so in a larger supercell, of 128 atoms whose images lie 17.3 Å apart, and corrected them likewise. That changed their energies by −0.03 eV at −1. In that cell they and the perfect crystal were last relaxed with four k-points in place of one, which by itself changed their energies by up to 0.01 eV. The results include those changes, while the structures are the first cell's. Any other charge takes the change of the nearest one that was repeated. Counting from the valence-band top, the first cell alone gave (0/−1) shallow, about 0.016 eV from the valence-band top by a hydrogen-like model.", "The level (0/−1) is shallow: no deeper state of its hole was found by a search that began in PBEsol, and a hydrogen-like model with a calculated band mass of 0.31 free-electron masses binds it by roughly 0.016 eV.", "With the Fermi level less than 0.02 eV below the conduction-band bottom its energy is below zero, so it would form until it had pushed the Fermi level back.", "The chemical potentials rest on energies at 0 K in r²SCAN+rVV10, by our DFT code, of the elements, the host and any competing phases, each relaxed within its symmetry and searched for lower magnetic states in small cells. Those phases were picked from lists of known and predicted crystals by earlier calculations and learned potentials' estimates, so one may have been missed. Unmeasured cells that seem to be only the host with a little of the guest weren't counted."], "on HSE06": ["Our DFT code then relaxed the perfect cell and two of the defect's structures in HSE06, on the same lattice but without dispersion forces. The perfect cell's atoms hardly moved. The valence-band top is the perfect cell's highest level, moved by HSE06's step from its k-point to the true top, and the gap of 0.9 eV is HSE06's by our DFT code.", "At each structure's end our DFT code searched for a lower electronic state, with the net spin free. The atoms were held in that search, so it can miss a state that is lower only once they have moved. For the states that count it found none more than 0.03 eV lower.", "With r²SCAN+rVV10, VASP also relaxed the states that are stable or nearly so in a larger supercell, of 128 atoms whose images lie 17.3 Å apart, and corrected them likewise. That changed their energies by −0.03 eV at −1. In that cell they and the perfect crystal were last relaxed with four k-points in place of one, which by itself changed their energies by up to 0.01 eV. HSE06 wasn't run in that cell, and its energies at those charges are given the same changes. Any other charge takes the change of the nearest one that was repeated.", "As the Fermi level rises through the gap, the defect's charge goes from 0 to −1. (0/−1) is shallow: no deeper state of its hole was found, and a hydrogen-like model with a calculated band mass of 0.31 free-electron masses binds it by roughly 0.016 eV. No positive state was found to be stable in the gap.", "Counting from the valence-band top, the study from r²SCAN+rVV10's energies, in the same gap, has (0/−1) shallow, about 0.016 eV from the valence-band top by a hydrogen-like model.", "In HSE06 some of the charge is in a band at a charge of 0, so that state is left out.", "The defect's own relaxation in HSE06 gained 0.00 eV at −1.", "These further numbers aren't settled. A state at a charge of 0 isn't counted, since some of the charge is in a band. If it is counted, then by HSE06's own states, at 0 and −1, (0/−1) lies 0.06 eV above the valence-band top. The energy of so spread a hole depends on the cell. At its one k-point, the perfect crystal's highest filled level lies 0.20 eV below the valence-band top, and the hole gains up to 0.09 eV by exchange with itself.", "A shallow level's depth isn't the hybrid's own, since the model takes the mass and permittivity that the study in r²SCAN used."], "on DD-RSH-CAM": ["Our DFT code then relaxed the perfect cell and two of the defect's structures in DD-RSH-CAM, on the same lattice but without dispersion forces. The perfect cell's atoms hardly moved. The valence-band top is the perfect cell's highest level, moved by DD-RSH-CAM's step from its k-point to the true top, and the gap of 1.0 eV is DD-RSH-CAM's by our DFT code. DD-RSH-CAM's share of exact exchange falls from 100% at short range to 7% at long range, which is the inverse of the crystal's electronic permittivity, and is half way between at 0.4 Å.", "At each structure's end our DFT code searched for a lower electronic state, with the net spin free. The atoms were held in that search, so it can miss a state that is lower only once they have moved. For the states that count it found none more than 0.03 eV lower.", "With r²SCAN+rVV10, VASP also relaxed the states that are stable or nearly so in a larger supercell, of 128 atoms whose images lie 17.3 Å apart, and corrected them likewise. That changed their energies by −0.03 eV at −1. In that cell they and the perfect crystal were last relaxed with four k-points in place of one, which by itself changed their energies by up to 0.01 eV. DD-RSH-CAM wasn't run in that cell, and its energies at those charges are given the same changes. Any other charge takes the change of the nearest one that was repeated.", "As the Fermi level rises through the gap, the defect's charge goes from 0 to −1. (0/−1) is shallow: no deeper state of its hole was found, and a hydrogen-like model with a calculated band mass of 0.31 free-electron masses binds it by roughly 0.016 eV. No positive state was found to be stable in the gap.", "Counting from the valence-band top, the study from r²SCAN+rVV10's energies, in HSE06's gap of 0.9 eV, has (0/−1) shallow, about 0.016 eV from the valence-band top by a hydrogen-like model.", "In DD-RSH-CAM some of the charge is in a band at a charge of 0, so that state is left out.", "The defect's own relaxation in DD-RSH-CAM gained 0.00 eV at −1.", "These further numbers aren't settled. A state at a charge of 0 isn't counted, since some of the charge is in a band. If it is counted, then by DD-RSH-CAM's own states, at 0 and −1, (0/−1) lies 0.11 eV above the valence-band top. The energy of so spread a hole depends on the cell. At its one k-point, the perfect crystal's highest filled level lies 0.17 eV below the valence-band top, and the hole gains up to 0.11 eV by exchange with itself.", "A shallow level's depth isn't the hybrid's own, since the model takes the mass and permittivity that the study in r²SCAN used."]}, "run_times": ["HSE06 single point, with a search for lower states, in our DFT code (54 atoms): 175 s on 8 vCPUs (AMD EPYC).", "HSE06 relaxation, with a search for lower states, in our DFT code, 3 runs (54 atoms): 77 to 414 s each on 8 vCPUs (AMD EPYC, Intel Xeon).", "HSE06 band edges of the host in our DFT code (2 atoms): 7 s on 16 vCPUs (AMD EPYC).", "DD-RSH-CAM single point, with a search for lower states, in our DFT code (54 atoms): 216 s on 8 vCPUs (AMD EPYC).", "DD-RSH-CAM relaxation, with a search for lower states, in our DFT code, 3 runs (54 atoms): 134 to 420 s each on 8 vCPUs (AMD EPYC).", "DD-RSH-CAM band edges of the host in our DFT code (2 atoms): 6 s on 16 vCPUs (AMD EPYC).", "HSE06 single point of a reference in our DFT code, 2 runs (2 to 4 atoms): 17 to 23 s each on 8 vCPUs (AMD EPYC).", "r²SCAN+rVV10 single point, with a search for lower states, in our DFT code, 2 runs (54 atoms): 39 to 44 s each on 8 vCPUs (AMD EPYC).", "r²SCAN+rVV10 single point of a reference in our DFT code, 2 runs (2 to 4 atoms): 5 to 6 s each on 8 vCPUs (AMD EPYC, Intel Xeon)."]}